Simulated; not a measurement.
{"formula": "La3CoRu", "space_group": "P2_1/m", "property": "Bader charges", "method": {"name": "r²SCAN, with Bader's analysis of the density", "program": "our DFT code", "known_error": "In our tests on over 100 crystals, our DFT code's and VASP's mean charges of an element differed by 0.01 e in the median, and by about 0.3 e at most, in perchlorates, where our DFT code's match a calculation with all the electrons."}, "notes": ["Sites are numbered by element in the order of the structure's list, and are given only where an element's atoms differ by 0.05 e or more.", "A Bader charge is not an oxidation state: in a salt it's usually smaller, and in an alloy it also counts how the atoms share the space.", "Our own script averages the atoms' charges, and gives any maximum of the density on a bond between two like atoms of a non-metal or metalloid to those atoms.", "Electrons between the atoms, as in an electride, count as an atom's unless the density has a maximum there.", "The remaining notes are on the crystal's structure and ground state.", "r²SCAN puts the magnetic metals Cr, Fe and Co too low in energy beside many of their compounds, so one that has been made can seem unstable, most of all where that element is among its competing phases.", "r²SCAN can give a metal moments that are too large, or that the real one lacks, and can choose the wrong order."], "caution": "The crystal's structure or ground state is in some doubt; see the notes after the results.", "values": {"mean_charges_e": {"La": 0.95, "Co": -0.97, "Ru": -1.89}, "charges_of_unlike_sites_e": {"La1": 0.97, "La2": 0.9, "La3": 0.99}, "mean_basin_volumes_Å3": {"La": 25.1, "Co": 20.2, "Ru": 31.5}}, "structure": {"cell": {"a": 7.151, "b": 4.659, "c": 8.401, "beta": 114.73}, "sites": [["La", "2e", 0.0407, 0.25, 0.3591], ["La", "2e", 0.3035, 0.25, 0.9517], ["La", "2e", 0.594, 0.25, 0.6873], ["Co", "2e", 0.9876, 0.25, -0.0121], ["Ru", "2e", 0.6935, 0.25, 0.3613]], "relaxed_in": "r²SCAN", "starting_structure": "a calculated one from the Alexandria database"}, "ground_state": {"method": "r²SCAN", "program": "our DFT code", "energy_above_hull_meV_per_atom": 82, "magnetic_order": "antiferromagnetic", "kind_of_order_is_decided_in_this_method": false}, "notes_on_the_results": {"notes": ["The remaining notes are on the crystal's structure and ground state.", "The magnetic order is undecided, since the lowest states are too close to rank with confidence."]}, "run_times": {"this_property": ["Our DFT code, r²SCAN single point with Bader charges (20 atoms, 180 k-points, spin-polarised): 99 s on 16 vCPUs (AMD EPYC)."]}}